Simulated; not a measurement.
{"film": "Ru", "face": "Ru(0001)", "precursor": "Ru(chd)(CO)3", "co_reactants": ["O3", "H2"], "abbreviations": {"chd": "1,3-cyclohexadiene, C6H8", "C6H6": "benzene, C6H6"}, "about": "A calculated cycle of thermal atomic layer deposition (ALD), in growth on one face of the film itself, so it says nothing of nucleation on another material. Its values are calculated, and use a measurement only where they say so. The precursor and the process may never have been tried, and volatility wasn't calculated. * marks an adsorbed species, (g) a gas and (s) a solid. Formulas show which atoms are joined, and no multiple bonds.", "caveat": "In rev-vdW-DF2's tests of this slab with Cl, CO and an adatom, a finer k-mesh than the energies' moved an energy of adsorption by up to 0.01 eV (0.5%), a wider cell (where the site was the same) by 0.01 eV (0.6%), and more held layers by 0.07 eV (3.3%), where the percentages are of those energies' mean size.", "series": ["Thermal ALD on Ru(0001) with O3 and then H2, in which the metal's precursor changes", "Thermal ALD on Ru(0001) from Ru(chd)(CO)3, in which the co-reactant changes", "Thermal ALD from Ru(chd)(CO)3 and O3 and then H2, in which the film or its face changes"], "conditions": "Ru(chd)(CO)3 at 10 Pa for 2 s, then O3 at 100 Pa for 10 s, then H2 at 100 Pa for 10 s, each followed by 5 s in vacuum.", "method": {"slab": "The slab was cut from the crystal at rev-vdW-DF2's lattice (a = 2.711, c = 4.276 Å), and is 6.4 Å thick, with its lowest 50% of atoms held.", "dft": "Plane-wave PAW DFT in our DFT code. Each adsorbed fragment and each step was calculated alone on a slab about 11 to 14 Å wide. Learned potentials proposed poses and paths, and rev-vdW-DF2 gave the structures and the adsorbates' harmonic vibrations. r²SCAN+rVV10, optB88-vdW and RPBE are single points on those. optB88-vdW is close kin to rev-vdW-DF2, so their agreement shows little. RPBE has no dispersion, and can leave a molecule unbound on those structures, which acts as a false barrier to its landing, so its kinetics means little for bulky precursors.", "network": "The steps were listed by rule: the loss of each ligand, the scissions of small fragments, chosen transfers of H and of ligands, and the ways to volatile products. A step outside that list may be faster. A metal complex or silane that any of our cycles doses is taken only in the pose in which it lands, even where a step makes it on the face. Some have a form that is lower by 0.2 to about 2 eV, so such a step can be far too slow. A larger ligand breaks down only by the one or two routes that a rough search with the learned potential PET-MAD found easiest, and takes H in one order. That choice matters: for one Ru precursor, adding other cycles' carbon fragments cut the growth 7 to 600 times, and the precursor's own deposition thousands of times.", "rates": "Harmonic transition-state theory, on the adsorbates' own modes less a saddle's lowest, with those under 50 cm⁻¹ raised to that, and ideal gases with their full entropy. There's no tunnelling, and equivalent paths count once. Diffusion and a molecule's landing in its adsorbed state are assumed to have no barrier. An atom joins or leaves a solid, with no barrier, as a bare adatom. On a flat face a lone one usually lies well above the solid, so the last ligand may leave more easily at a real step or island. A metal atom can also do so with one of the face's O, as at a kink, and in a further run with one halogen. Either can give etching, which may or may not be real. Where DFT's layers of a compound film's own elements, or of Al or Zn, gather into islands, atoms also pass straight between those and the solids, which can speed etching as well as growth, though a step's values are a lone adatom's. Other atoms first have to leave theirs.", "simulation": "Our own mean-field rate equations, with 15 sites a nm² and nothing fitted to measurements, ran from the clean face for up to 100 cycles. Residues can go on building up for thousands, so even a growth that isn't marked as still changing may later fall, or stop. By-products never return, one with a metal, Si or B but no C or H leaves no faster than its vapour pressure in that functional allows (where it isn't also a reactant, and the calculated solids and 100 Pa of O2 can make it up; RPBE's is often many powers of ten above the others', and can give false etching), and the face keeps its structure. In a cycle, residues stay on top and block the face, and a solid that their chemical potentials favour is only noted. The precursor was also run by itself, on the steps that all its cycles on this face share, and once more with its metal's carbides, nitrides, oxides and phosphides free to grow and one atomic layer of the film within reach. Any carbon of its own can also become graphite, with no barrier, in a third such run, and in no other. In those three its own O, and its N except on a nitride, are crowded as its other fragments are. No other solid has a surface of its own, so the model can miss the growth of an oxide that ends a real window. The cycles ended sooner only where they repeated exactly, or were very slow to integrate. Any others are marked as still changing if their deposit varied by over 5% plus 0.005 atoms a nm² in the last 30, unless they swing. A swing's mean can depend on the time steps. Bare foreign adatoms that are under 1e-20 a site name no solid, unless the face also holds islands of them, or bare carbon chains.", "crowding": "A fragment's binding weakens as in DFT's layers of it, or of one with the same two or more atoms other than H, and steeply beyond the densest, which a small cell can make too sharp for a large ligand. Any other, and NH3, is raised by the layer's spreading pressure times its van der Waals footprint, and if it's volatile by at most its binding. Any attraction in DFT's layers is left out, unless single atoms gather into islands. A gas with a calculated vapour pressure counts as volatile above 1e-4 Pa, a sharp switch that can itself start or stop the growth. Only this cycle's own layers lend their curves, so another cycle on this face may crowd the same fragment differently. A molecule that may lie on top of the layer takes almost no room, so one that evaporates slowly can pile up past a layer. A metal complex's saddle is raised as its reactants are, and any other by the mean of its two sides. There are no hydrogen bonds between unlike species, so NH3 and H2O are hindered too much. In 5678 of our rev-vdW-DF2 calculations of a fragment or a saddle in a layer of another, made after this rule was chosen, the mean rise was 0.52 eV, and 0.80 eV by this rule, whose mean error was 0.50 eV (77% of the rises' mean size). 40% of those layers were of O, CO, Cl or F, and 75% on pure metals. A full layer can jam, since a step's products need their whole size in it, which can give a false lack of growth. Growth can be very sensitive to those sizes: making one residue 7% smaller cut one cycle's a hundredfold, and giving fragments that differ only in H their own sizes, in place of one, moved some onsets by over 200 K, in several functionals alike. The model also assumes that H crowds only H, that bare metal atoms crowd only each other, that a co-reactant's own O, N, halogen, Si, B, Al or Zn species crowd only each other (but for O beside a halide or oxide precursor), and that all the rest crowd each other. In DFT's layers those groups do crowd each other. The assumption stands in for a real layer's defects and for reactions on top of it, so the groups' amounts can add up to more than a real face holds. One further run has a single group. Where a layer was calculated in two cells, and its lone fragment binds more strongly in the wider one than in the narrower, that gain is left out, as is any smaller repulsion."}, "checks_against_measurements": ["This model missed our pass mark against published processes (70% of each outcome right, and temperatures within 50 K, better than guessing their median and 75% in order). So did an earlier version, whose cases guided its changes. It ran at its own doses, on flat faces, and is fitted to no case, but wasn't built blind to any. Growth counted, self-limited or not, at any temperature that the paper tried, unless one foreign solid stayed favoured. The figures are rev-vdW-DF2's. Its new cases are too few for a pass. Of 6 processes that grew the metal, it grew it in 3, but all of those are just old cases with one more dose. In 6 that grew an oxide or a nitride, it grew no metal, but nothing else either. For 7 precursors, its temperatures of decomposition were a mean 219 K from the published ones (42% of the absolute temperature; +162 K with its sign), or 120 K (23%; +40 K) if their carbon can become graphite, against 85 K for guessing their median. Many of the published ones are only upper bounds, and one is disputed. On the old cases, which are no test of the changes, it grew the metal in 19 of the 24 that did (RPBE in 4, and rev-vdW-DF2 in 2 if every adsorbate crowds every other), and wrongly in 3 of the 11 that didn't. It was off by 78 K (16%; +58 K) in 18 lowest reported temperatures of growth, against 47 K for guessing, and by 267 K (50%; +255 K) in 8 of decomposition, or 126 K (24%; +37 K) with graphite, against 86 K. Temperatures outside 50 to 650 °C count as those ends, and without graphite 9 of the 15 precursors didn't decompose below 650 °C. Most of the processes that grew the metal burn the ligands of Ru, Rh or Ir, and none confirms the model's growth from a chloride, or of a silicide or an aluminide.", "Against the tabulated enthalpies of 26 whole reactions of 12 precursors (halides, carbonyls and RuO₄), for each molecule of precursor, the mean absolute error was 1.57 eV (47% of the mean size) in rev-vdW-DF2, 1.59 (47%) in r²SCAN+rVV10, 1.94 (57%) in optB88-vdW and 1.76 (52%) in RPBE. Every one was too far uphill in every method, so the methods' spread doesn't show this error. VASP repeated three of them in all but RPBE, and was a further 0.05 to 0.36 eV uphill (2% to 13% of the error). In rev-vdW-DF2, 93 differences between them of over 0.3 eV (5.1 on average) were 15% off, and 95% had the right sign. So rev-vdW-DF2 missed our pass mark (0.5 eV and 15%). For 3 that burn two precursors' ligands, the mean absolute error was 5.53 eV (8.9% of the mean size) in rev-vdW-DF2, 4.46 (7.1%) in r²SCAN+rVV10, 5.67 (9.1%) in optB88-vdW and 4.88 (7.8%) in RPBE. So rev-vdW-DF2 missed our pass mark (the same).", "Against 15 barriers of small molecules on Ru, Rh, Ir and NiAl, derived from measurements (three are those of functionals that match molecular beams, one of them RPBE), the mean absolute error was 0.41 eV (46% of the mean size) in rev-vdW-DF2, 0.50 (55%) in r²SCAN+rVV10, 0.35 (39%) in optB88-vdW and 0.16 (18%) in RPBE. On average rev-vdW-DF2 put the 7 from the gas 0.56 eV (77%) too low, the 5 splittings on the surface 0.29 eV (31%) too low and the 3 recombinations 0.28 eV (22%) too high. In rev-vdW-DF2, 29 differences between them of over 0.2 eV (0.87 on average) were 58% off, and 86% had the right sign. So rev-vdW-DF2 missed our pass mark (0.2 eV and 25%, with differences under 50% off and 85% right in sign). RPBE met it. Trends between faces are barely tested. No measured case had a halogen, a precursor or a large ligand, or was on Mo or a silicide.", "Against 9 binding energies of H, O and small molecules on Ru, Rh and Ir, derived from measurements, the mean absolute error was 0.33 eV (29% of the mean size) in rev-vdW-DF2, 0.49 (43%) in r²SCAN+rVV10, 0.33 (29%) in optB88-vdW and 0.29 (25%) in RPBE. In rev-vdW-DF2, all of them were too strong. RPBE's error is mostly that of NH₃ and two alkanes, which it binds too weakly or not at all. In rev-vdW-DF2, 7 differences between them of over 0.2 eV (0.61 on average) were 25% off, and 100% had the right sign. So rev-vdW-DF2 missed our pass mark (0.2 eV and 25%, with differences under 50% off and 85% right in sign). Trends between faces are barely tested. No measured case had a halogen, a precursor or a large ligand, or was on Mo or a compound."], "this_network": {"fragments": 98, "steps": {"with a saddle": 154, "with no saddle on their lowest proposed path": 3, "with an estimated top": 5, "dropped, since a fragment of theirs falls apart by itself": 1}, "layers": 11}, "how_steps_are_given": "Each functional's list is the reaction energy and the barrier (electronic, in eV), and log10 of the rate constant per second at 200, 300 and 400 °C. All are for the bare face, and count from reactants that lie apart, so crowding changes them. A rate is the constant times each reactant's coverage, and a landing's is for one site at its dose's pressure. The bonds and the prefactor are rev-vdW-DF2's, and the prefactor goes with the electronic barrier at 300 °C. The lists of fastest steps rank only scissions, chosen transfers and desorption, and not additions or most other reverse steps, which may be faster.", "cycle": {"simulation": "rev-vdW-DF2's at 100 °C", "outcome": "self-limited growth", "its last cycle's balance for each Ru atom, to two figures, without traces but with side reactions, which an endless supply of gas can make huge": "Ru(chd)(CO)3(g) + 3e+06 O3(g) → Ru(s) + 0.081 chd(g) + 0.92 C6H6(g) + 2.7 CO2(g) + 0.28 CO(g) + 0.9 H2(g) + 4.5e+06 O2(g)", "doubt": "For its gases to leave at 100 °C, the model's crowding has to weaken their binding: C6H6's by at least 1.2 eV. On a real face they may stay, or react in another way.", "route": "One closed route along that cycle's net flows, for one unit of Ru. Others run beside it, so its net reaction needn't be the balance. On balance this route takes up no H2.", "net": {"reaction": "Ru(chd)(CO)3(g) + 3 O3(g) → Ru(s) + C6H6(g) + 3 CO2(g) + H2(g) + 3 O2(g)", "electronic energy, and free energy at 200, 300 and 400 °C with each gas at 1 bar, in eV": {"rev-vdW-DF2": [-10.91, -13.47, -13.97, -14.47], "r²SCAN+rVV10": [-12.21, -14.77, -15.27, -15.76], "optB88-vdW": [-11.05, -13.61, -14.11, -14.6], "RPBE": [-11.46, -14.02, -14.52, -15.01]}, "agreement": "The functionals agree on the sign at 300 °C, where they differ by up to 1.30 eV, or 9% of its mean size.", "by_other_methods": {"about": "Enthalpy at 298 K, partly from measurement. The gases and the solid's free atoms are in each method, in Gaussians, with rev-vdW-DF2's vibrations. The atoms condense by their elements' measured enthalpies of sublimation (CRC Handbook, 2000), and a compound forms from its elements in rev-vdW-DF2. It has no spin–orbit coupling, whose lowering of a heavy atom would put deposition further downhill. No rate or simulation uses it. Against the tabulated enthalpies of 12 reductions of gaseous halides and oxides by H₂, the mean absolute error was 0.46 eV (20% of the mean size) in ωB97M-V, 0.55 (23%) in ωB97M(2) and 0.35 (15%) in CCSD(T). So ωB97M-V missed our pass mark (0.5 eV and 15%). On the 26 reactions by which the slabs' methods were checked, the mean absolute error was 0.72 eV (21% of the mean size) in ωB97M-V, 0.85 (25%) in ωB97M(2) and 0.32 (9.4%) in CCSD(T). On the 3 that burn ligands, the mean absolute error was 1.68 eV (2.7% of the mean size) in ωB97M-V, 1.68 (2.7%) in ωB97M(2) and 0.32 (2.1%) in CCSD(T) (on the 1 that gave a value). No scored case had Rh or Ir.", "enthalpy_at_25_°C_eV": {"CCSD(T)": -11.74, "ωB97M-V": -13.32, "ωB97M(2)": -12.27}}}, "doses": [{"dose": "Ru(chd)(CO)3", "sum": "Ru(chd)(CO)3(g) → Ru(s) + C6H6(g) + H2(g) + 3 CO*", "steps": [{"step": "Ru(chd)(CO)3(g) → Ru(chd)(CO)3*", "rev-vdW-DF2": [-3.74, 0.0, 3.7, 3.7, 3.6], "r²SCAN+rVV10": [-4.39, 0.0, 3.7, 3.7, 3.6], "optB88-vdW": [-3.45, 0.0, 3.7, 3.7, 3.6], "RPBE": [0.0, 3.7, 3.7, 3.6]}, {"step": "Ru(chd)(CO)3* → Ru(cyclo[CH2CHCHCHCHCH])(CO)3* + H*", "rev-vdW-DF2": [-0.33, 0.54, 10.2, 10.9, 11.4], "r²SCAN+rVV10": [-0.39, 0.52, 10.5, 11.1, 11.6], "optB88-vdW": [-0.27, 0.59, 9.7, 10.5, 11.0], "RPBE": [0.07, 0.92, 6.2, 7.6, 8.6], "bonds_at_the_saddle": "C–H 1.42 Å", "log10_prefactor": 15.7}, {"step": "Ru(cyclo[CH2CHCHCHCHCH])(CO)3* → Ru(CO)3* + cyclo[CH2CHCHCHCHCH]*", "rev-vdW-DF2": [-1.02, 0.12, 12.1, 12.3, 12.5], "r²SCAN+rVV10": [-1.06, 0.16, 11.7, 12.0, 12.2], "optB88-vdW": [-1.04, 0.0, 13.0, 13.1, 13.1], "RPBE": [-1.02, 0.01, 13.0, 13.1, 13.1], "bonds_at_the_saddle": "Ru–C 2.49 Å", "log10_prefactor": 13.4}, {"step": "cyclo[CH2CHCHCHCHCH]* → C6H6* + H*", "rev-vdW-DF2": [-0.62, 0.47, 9.4, 10.1, 10.6], "r²SCAN+rVV10": [-0.7, 0.51, 9.0, 9.8, 10.3], "optB88-vdW": [-0.53, 0.53, 8.7, 9.5, 10.1], "RPBE": [-0.48, 0.55, 8.5, 9.4, 10.0], "bonds_at_the_saddle": "C–H 1.60 Å", "log10_prefactor": 14.2}, {"step": "C6H6* → C6H6(g)", "rev-vdW-DF2": [2.45, 2.45, -9.6, -5.1, -1.9], "r²SCAN+rVV10": [2.83, 2.83, -13.7, -8.5, -4.8], "optB88-vdW": [2.2, 2.2, -7.0, -2.9, -0.1], "RPBE": [0.64, 0.64, 9.6, 10.8, 11.6], "log10_prefactor": 16.4}, {"step": "Ru(CO)3* → Ru(CO)2* + CO*", "note": "Its top isn't a converged saddle, but is held where a learned potential's was.", "rev-vdW-DF2": [-0.11, 0.21, 11.0, 11.3, 11.6], "r²SCAN+rVV10": [-0.18, 0.24, 10.7, 11.1, 11.4], "optB88-vdW": [-0.08, 0.23, 10.8, 11.2, 11.5], "RPBE": [-0.05, 0.26, 10.4, 10.9, 11.2], "log10_prefactor": 13.2}, {"step": "Ru(CO)2* → Ru(CO)* + CO*", "rev-vdW-DF2": [0.18, 0.41, 9.1, 9.9, 10.5], "r²SCAN+rVV10": [0.25, 0.51, 8.0, 9.0, 9.7], "optB88-vdW": [0.07, 0.33, 10.0, 10.6, 11.1], "RPBE": [-0.23, 0.13, 12.1, 12.4, 12.6], "bonds_at_the_saddle": "Ru–O 3.27 Å", "log10_prefactor": 13.5}, {"step": "Ru(CO)* → Ru* + CO*", "rev-vdW-DF2": [-0.19, 0.27, 10.0, 10.5, 10.9], "r²SCAN+rVV10": [-0.21, 0.27, 9.9, 10.5, 10.8], "optB88-vdW": [-0.22, 0.26, 10.1, 10.5, 10.9], "RPBE": [-0.22, 0.31, 9.6, 10.2, 10.6], "bonds_at_the_saddle": "Ru–C 2.84 Å", "log10_prefactor": 12.9}, {"step": "2 H* → H2*, with no saddle by assumption", "note": "Many starts of H2* fell apart as they relaxed on the learned potential PET-MAD, so the simulation lets it split and rejoin with no saddle, beside any path that has one. DFT didn't test that.", "reaction_energy_eV": {"rev-vdW-DF2": 0.71, "r²SCAN+rVV10": 0.77, "optB88-vdW": 0.67, "RPBE": 0.66}}, {"step": "H2* → H2(g)", "rev-vdW-DF2": [0.52, 0.52, 9.1, 9.9, 10.5], "r²SCAN+rVV10": [0.69, 0.69, 7.3, 8.5, 9.3], "optB88-vdW": [0.44, 0.44, 9.9, 10.6, 11.1], "RPBE": [0.28, 0.28, 11.6, 12.0, 12.3], "log10_prefactor": 14.5}, {"step": "Ru* → Ru(s)", "reaction_energy_eV": {"rev-vdW-DF2": -1.34, "r²SCAN+rVV10": -1.37, "optB88-vdW": -1.26, "RPBE": -1.24}}]}, {"dose": "O3", "sum": "3 O3(g) + 3 CO* → 3 CO2(g) + 3 O2(g)", "steps": [{"step": "O3(g) → O2* + O*", "times": "3", "note": "No minimum was found for O3*, whose pieces stand for it.", "rev-vdW-DF2": [-5.37, 0.0, 5.1, 5.0, 5.0], "r²SCAN+rVV10": [-5.83, 0.0, 5.1, 5.0, 5.0], "optB88-vdW": [-5.46, 0.0, 5.1, 5.0, 5.0], "RPBE": [-4.38, 0.0, 5.1, 5.0, 5.0]}, {"step": "CO* + O* → CO2*", "times": "3", "rev-vdW-DF2": [1.39, 1.67, -4.9, -1.8, 0.4], "r²SCAN+rVV10": [1.45, 1.85, -6.7, -0.9], "optB88-vdW": [1.46, 1.68, -5.0, -1.9, 0.3], "RPBE": [1.5, 1.68, -4.9, -1.8, 0.3], "bonds_at_the_saddle": "O–C 1.69 Å", "log10_prefactor": 12.9}, {"step": "CO2* → CO2(g)", "times": "3", "rev-vdW-DF2": [0.5, 0.5, 10.9, 11.8, 12.4], "r²SCAN+rVV10": [0.74, 0.74, 8.3, 9.7, 10.6], "optB88-vdW": [0.45, 0.45, 11.4, 12.2, 12.8], "RPBE": [-0.37, 0.0, 13.0, 13.1, 13.1], "log10_prefactor": 16.2}, {"step": "O2* → O2(g)", "times": "3", "rev-vdW-DF2": [1.0, 1.0, 5.8, 7.5, 8.7], "r²SCAN+rVV10": [0.82, 0.82, 7.7, 9.1, 10.1], "optB88-vdW": [1.02, 1.02, 5.5, 7.3, 8.5], "RPBE": [0.36, 0.36, 12.6, 13.1, 13.1], "log10_prefactor": 16.3}]}]}, "competing_reactions": {"fastest_steps_of_each_reactant_and_ligand": {"Ru(chd)(CO)3*": [{"step": "Ru(chd)(CO)3* → Ru(chd)(CO)2* + CO*", "rev-vdW-DF2": [-0.52, 0.2, 11.0, 11.4, 11.7], "r²SCAN+rVV10": [-0.49, 0.23, 10.7, 11.2, 11.5], "optB88-vdW": [-0.64, 0.11, 12.0, 12.2, 12.4], "RPBE": [-0.77, 0.14, 11.6, 11.9, 12.1], "bonds_at_the_saddle": "Ru–C 2.72 Å", "log10_prefactor": 13.2}, {"step": "Ru(chd)(CO)3* → Ru(cyclo[CH2CHCHCHCHCH])(CO)3* + H*", "values": "as above"}, {"step": "Ru(chd)(CO)3* + O* → Ru(chd)(CO)2* + CO2*", "note": "Its top isn't a converged saddle, but is held where a learned potential's was.", "rev-vdW-DF2": [0.87, 1.57], "r²SCAN+rVV10": [0.96, 1.76, -3.7, -0.5, 1.8], "optB88-vdW": [0.82, 1.44, -0.3, 2.4, 4.3], "RPBE": [0.73, 1.53, 1.6, 3.6], "log10_prefactor": 15.0}, {"step": "Ru(chd)(CO)3* → Ru(chd)(CO)3(g)", "rev-vdW-DF2": [3.74, 3.74, -19.1, -12.2, -7.3], "r²SCAN+rVV10": [4.39, 4.39, -26.0, -17.9, -12.2], "optB88-vdW": [3.45, 3.45, -16.0, -9.6, -5.2], "RPBE": [8.0, 10.2, 11.7], "log10_prefactor": 20.7}], "H2*": [{"step": "H2* → 2 H*", "rev-vdW-DF2": [-0.71, 0.04, 13.0, 13.1, 13.1], "r²SCAN+rVV10": [-0.77, 0.02, 13.0, 13.1, 13.1], "optB88-vdW": [-0.67, 0.05, 13.0, 13.1, 13.1], "RPBE": [-0.66, 0.04, 13.0, 13.1, 13.1], "bonds_at_the_saddle": "H–H 1.18 Å", "log10_prefactor": 13.4}, {"step": "H2* → H2(g)", "values": "as above"}], "chd*": [{"step": "chd* → cyclo[CH2CHCHCHCHCH]* + H*", "rev-vdW-DF2": [-0.78, 0.02, 13.0, 13.1, 13.1], "r²SCAN+rVV10": [-0.83, 0.02, 13.0, 13.1, 13.1], "optB88-vdW": [-0.72, 0.09, 13.0, 13.1, 13.1], "RPBE": [-0.64, 0.1, 12.9, 12.9, 13.0], "bonds_at_the_saddle": "C–H 1.39 Å", "log10_prefactor": 13.2}, {"step": "chd* → chd(g)", "rev-vdW-DF2": [2.48, 2.48, -8.4, -3.8, -0.6], "r²SCAN+rVV10": [2.89, 2.89, -12.8, -7.4, -3.7], "optB88-vdW": [2.29, 2.29, -6.4, -2.1, 0.8], "RPBE": [0.72, 0.72, 10.3, 11.7, 12.6], "log10_prefactor": 18.0}], "CO*": [{"step": "CO* → CO(g)", "rev-vdW-DF2": [2.03, 2.03, -5.3, 0.8], "r²SCAN+rVV10": [2.22, 2.22, -7.3, -3.4, -0.6], "optB88-vdW": [1.99, 1.99, -4.8, -1.3, 1.1], "RPBE": [1.65, 1.65, 3.7], "log10_prefactor": 16.2}, {"step": "CO* → C* + O*", "rev-vdW-DF2": [-0.25, 2.03, -8.7, -5.1, -2.5], "r²SCAN+rVV10": [-0.44, 2.07, -9.1, -5.4, -2.8], "optB88-vdW": [-0.18, 2.13, -9.8, -5.9, -3.2], "RPBE": [0.21, 2.42, -12.9, -8.5, -5.4], "bonds_at_the_saddle": "C–O 1.77 Å", "log10_prefactor": 12.8}]}, "the_precursor_alone": {"about": "One dose and purge of the precursor on the clean face at 400 °C, in rev-vdW-DF2's simulation.", "gases_given_off_less_taken_up_per_nm2": {"CO(g)": 370000, "H2(g)": 120000, "Ru(chd)(CO)3(g)": -120000, "C6H6(g)": 120000, "chd(g)": 2.4}, "left_on_each_nm2": {"CCHC*": 0.75, "C2*": 0.13}, "one_of_its_routes": "Ru(chd)(CO)3(g) → Ru(s) + C6H6(g) + 3 CO(g) + H2(g)", "steps": [{"step": "Ru(chd)(CO)3(g) → Ru(chd)(CO)3*", "values": "as above"}, {"step": "Ru(chd)(CO)3* → Ru(cyclo[CH2CHCHCHCHCH])(CO)3* + H*", "values": "as above"}, {"step": "Ru(cyclo[CH2CHCHCHCHCH])(CO)3* → Ru(CO)3* + cyclo[CH2CHCHCHCHCH]*", "values": "as above"}, {"step": "cyclo[CH2CHCHCHCHCH]* → C6H6* + H*", "values": "as above"}, {"step": "C6H6* → C6H6(g)", "values": "as above"}, {"step": "Ru(CO)3* → Ru(CO)2* + CO*", "values": "as above"}, {"step": "Ru(CO)2* → Ru(CO)* + CO*", "values": "as above"}, {"step": "Ru(CO)* → Ru* + CO*", "values": "as above"}, {"step": "CO* → CO(g)", "times": "3", "values": "as above"}, {"step": "2 H* → H2*", "rev-vdW-DF2": [0.71, 0.75, 5.9, 7.5, 8.5], "r²SCAN+rVV10": [0.77, 0.79, 5.4, 7.0, 8.2], "optB88-vdW": [0.67, 0.72, 6.4, 7.9, 8.9], "RPBE": [0.66, 0.7, 6.5, 7.9, 9.0], "bonds_at_the_saddle": "H–H 1.18 Å", "log10_prefactor": 14.1}, {"step": "H2* → H2(g)", "values": "as above"}, {"step": "Ru* → Ru(s)", "values": "as above"}]}, "by_thermodynamics": {"about": "Each reactant's most favourable overall reaction by itself or with the film, whatever its rate, among the calculated solids and this network's gases, by rev-vdW-DF2's free energy at 300 °C.", "Ru(chd)(CO)3": {"reaction": "Ru(chd)(CO)3(g) → Ru(s) + 11/2 C(s) + 3/2 CO2(g) + 2 CH4(g)", "electronic energy, and free energy at 200, 300 and 400 °C with each gas at 1 bar, in eV": {"rev-vdW-DF2": [-3.62, -4.99, -5.26, -5.51], "r²SCAN+rVV10": [-3.72, -5.1, -5.36, -5.61], "optB88-vdW": [-3.59, -4.96, -5.23, -5.48], "RPBE": [-2.92, -4.29, -4.55, -4.81]}, "agreement": "The functionals agree on the sign at 300 °C, where they differ by up to 0.81 eV, or 16% of its mean size."}, "O3": {"reaction": "3/2 Ru(s) + O3(g) → 3/2 RuO2(s)", "electronic energy, and free energy at 200, 300 and 400 °C with each gas at 1 bar, in eV": {"rev-vdW-DF2": [-6.59, -5.51, -5.3, -5.09], "r²SCAN+rVV10": [-7.4, -6.32, -6.11, -5.9], "optB88-vdW": [-7.05, -5.96, -5.75, -5.54], "RPBE": [-5.23, -4.15, -3.94, -3.73]}, "agreement": "The functionals agree on the sign at 300 °C, where they differ by up to 2.17 eV, or 41% of its mean size."}, "H2": "none"}, "decomposition_in_the_gas": {"method": "Single points in Gaussian bases in our DFT code, on PBE0-D3(BJ) structures, for the single steps that a search with the learned potential OrbMol-v2 found likeliest. Saddles have transition-state theory's rates, and bonds that break without one a ceiling, from rejoining at every collision. The rates are for 10 Pa of the vapour in 100 Pa of N2, and are forward ones alone, so less is lost where the products rejoin. Surfaces, chains and routes of several steps aren't counted, and can be far faster. Against 5 measured rates of silanes' and aluminium alkyls' eliminations at high pressure, the rates were off by a mean factor of 18.1 in ωB97M-V, 19.8 in PBE0-D3(BJ) and 86.0 in r²SCAN-D4. As free-energy barriers, in ωB97M-V, 8 differences between them of over 0.2 eV (0.68 on average) were 29% off, and 100% had the right sign. So ωB97M-V missed our pass mark (tenfold, with differences under 50% off and 85% right in sign). No transition metal's rate was checked, nor the slowing at low pressure. These rates aren't in the simulation.", "Ru(chd)(CO)3": {"fastest_at_400_°C": "Ru(chd)(CO)3 → Ru(chd)(CO)2 + CO", "doubts": ["A cyclic diene can pass its hydrogens to the metal and on to another ligand, or lose them as H2, in several steps, which the total lacks."], "log10 of a ceiling on the calculated channels' forward rate per second at 200, 300 and 400 °C": {"ωB97M-V": [0.9, 4.0, 5.7], "PBE0-D3(BJ)": [-1.1, 2.3, 4.6], "r²SCAN-D4": [-1.6, 1.9, 4.3], "ωB97M(2)": [-0.6, 2.7, 4.9], "CCSD(T)": [0.6, 3.7, 5.6]}}, "O3": {"fastest_at_400_°C": "O3 → O2 + O", "log10 of a ceiling on the calculated channels' forward rate per second at 200, 300 and 400 °C": {"ωB97M-V": [0.5, 1.8, 2.7], "PBE0-D3(BJ)": [0.5, 1.8, 2.7], "r²SCAN-D4": [-1.4, 0.2, 1.4], "ωB97M(2)": [0.3, 1.6, 2.5], "CCSD(T)": [-1.6, 0.1, 1.3]}}, "H2": {"fastest_at_400_°C": "H2 → 2 H", "log10 of a ceiling on the calculated channels' forward rate per second at 200, 300 and 400 °C": {"ωB97M-V": [-39.8, -31.6, -25.8], "PBE0-D3(BJ)": [-38.0, -30.1, -24.5], "r²SCAN-D4": [-39.4, -31.3, -25.6], "ωB97M(2)": [-39.8, -31.6, -25.8], "CCSD(T)": [-40.2, -31.9, -26.1]}}}}, "simulated_growth": {"about": "Simulated every 25 °C. Growth is the metal's atoms a nm² in the last cycle, and counts from 0.15. It's unlimited, as in chemical vapour deposition, if it's over 30 or if a dose of the precursor by itself still deposits over a quarter as much after 200 to 1,900 s of it, on the shared steps, which lack any traps or routes that this cycle's add. That deposit may then still be changing, by tenfold or more. What one reactant deposits otherwise is named at about that share, and etching is a net loss of the metal. Such rates assume an endless supply of gas. Self-limited growth needn't be saturated, since the cycle may clear the residues that stop a reactant by itself. A window is where growth is self-limited, the metal's share of the deposit is within 9 at.% of the film's, the precursor doesn't go on depositing with its residues, and no foreign solid is named. One is named only if it's favoured at the end of every dose (in unlimited growth, of the precursor's), among the elements and the incomplete set of compounds, nearly all binary, that were calculated. The face also has to hold over one atom a nm² of each of its foreign elements, even if only in whole ligands, so a solid may be favoured within a window too. Of several, the one that gains most for each of its atoms is named, though another may be more stable. All four functionals put every checked deposition from a halide, a carbonyl or RuO4 too far uphill, by about half of its enthalpy's mean size, so a lack of growth, or etching, may be false even where they agree.", "doubt": "The precursor's carbon has no sink in the model's main runs, so any that stays shuts the face, and limits the growth by assumption. A lack of deposition by the precursor alone, or a window's upper end, is therefore no sign that it's stable. In the other limit, if its carbon can also become graphite with no barrier, which may be too easy, the precursor alone first goes on depositing at 100 °C in rev-vdW-DF2. Only bare C atoms and chains become graphite, so any other fragments can jam the face, and delay that by over 100 K. Whether rev-vdW-DF2 has a window rests on which adsorbates are assumed to crowd each other.", "rev-vdW-DF2": {"°C": [100, 200, 250, 300, 350, 400], "Ru in a cycle": [6.5, 48, 960, 11000, 74000, 130000, 120000], "Ru from the precursor alone, with no sink for its carbon": [0.81, 42, 960, 100000], "Ru from the precursor alone, if its residues can form solids, and its carbon graphite, with no barrier": [0.81, 42, 960, 11000, 76000, 130000, 120000], "still_changing_in_the_last_cycle": "50 °C", "C left in broken ligands by its first dose": [0, 0, 0, 0.075, 0.91, 4.7, 11]}, "r²SCAN+rVV10": {"outcomes": {"50 °C": "no growth of Ru, with solid RuO2 favoured", "75 to 100 °C": "self-limited growth, with solid RuO2 favoured", "125 °C": "self-limited growth", "150 to 575 °C": "unlimited growth, with solid C favoured", "600 to 650 °C": "unlimited growth, with solid C favoured; the precursor by itself deposits more if its residues can form RuC (which is unstable to its elements at 300 °C, and so stands for an impure film)"}, "°C": [100, 200, 250, 300, 350, 400], "Ru in a cycle": [4.0, 11, 190, 2800, 25000, 120000, 120000], "Ru from the precursor alone, with no sink for its carbon": [0.19, 6.9, 190, 2700, 5500, 12000, 57000], "Ru from the precursor alone, if its residues can form solids, and its carbon graphite, with no barrier": [0.19, 6.9, 190, 2800, 25000, 120000, 120000], "still_changing_in_the_last_cycle": "50 to 75 °C", "earlier_cycles_that_did_grow_where_the_last_doesn't,_if_ten_or_more": {"50 °C": 37}, "C left in broken ligands by its first dose": [0, 0, 0, 0.014, 0.17, 1.1, 3.9], "at_50_°C_where_the_cycles_give_no_growth": {"left_on_each_nm2": {"O*": 16, "H*": 15, "cyclo[CH(O)CHCHCHCHCH]*": 1.1}, "most_limiting_step": "The face is still slowly filling with C, of which the doses remove less than they bring."}}, "optB88-vdW": {"outcomes": {"50 °C": "self-limited growth, with solid RuO2 favoured", "75 °C": "self-limited growth", "100 to 125 °C": "unlimited growth", "150 to 550 °C": "unlimited growth, with solid C favoured", "575 to 600 °C": "unlimited growth, with solid C favoured; the precursor by itself deposits more if its residues can form RuC (which is unstable to its elements at 300 °C, and so stands for an impure film)", "625 to 650 °C": "unlimited growth, with solid C favoured"}, "°C": [100, 200, 250, 300, 350, 400], "Ru in a cycle": [8.2, 110, 1900, 19000, 85000, 130000, 120000], "Ru from the precursor alone, with no sink for its carbon": [2.4, 100, 1900, 18000], "Ru from the precursor alone, if its residues can form solids, and its carbon graphite, with no barrier": [2.4, 100, 1900, 19000, 89000, 130000, 120000], "C left in broken ligands by its first dose": [0, 0, 0, 6.3, 15]}, "RPBE": {"°C": [100, 200, 250, 300, 350, 400], "Ru in a cycle": [0, 0, 900, 2900, 7800, 16000], "Ru from the precursor alone, with no sink for its carbon": [900, 2700, 450, 110], "Ru from the precursor alone, if its residues can form solids, and its carbon graphite, with no barrier": [900, 2900, 7600, 12000], "earlier_cycles_that_did_grow_where_the_last_doesn't,_if_ten_or_more": {"150 °C": 10}, "C left in broken ligands by its first dose": [0, 0, 0, 0, 0.017, 0.49], "at_150_°C_where_the_cycles_give_no_growth": {"most_limiting_step": "H* + O* → OH*, in the dose and purge of H2. Its barrier on the bare face is 1.62 eV. Made ten times faster both ways, it raises the growth a few cycles later from 0.0025 to 0.19, the most of 18 tried that pile up no residue. Over the last 20 of 200 more cycles the mean growth is 0.19 with that haste, and 0.0025 without."}}, "rev-vdW-DF2, if every adsorbate crowds every other": {"50 to 325 °C": "no growth of Ru, with solid RuO2 favoured", "350 to 575 °C": "unlimited growth, with solid C favoured", "600 °C": "unlimited growth, with solid C favoured; the precursor by itself deposits more if its residues can form RuC (which is unstable to its elements at 300 °C, and so stands for an impure film)", "625 to 650 °C": "unlimited growth, with solid C favoured"}}, "one_simulated_cycle": {"about": "Cycle 15 of rev-vdW-DF2's simulation at 100 °C, on each nm². Only the largest amounts are given.", "doses": [{"dose": "Ru(chd)(CO)3", "gases_given_off_less_taken_up": {"Ru(chd)(CO)3(g)": -6.5, "CO2(g)": 6.1, "H2(g)": 6.0, "C6H6(g)": 6.0, "CO(g)": 1.8, "chd(g)": 0.53}, "left_after_its_purge": {"CO*": 12, "O*": 9.6, "H*": 3.6}}, {"dose": "O3", "gases_given_off_less_taken_up": {"O2(g)": 30000000, "O3(g)": -20000000, "CO2(g)": 12, "H2(g)": 0.37}, "left_after_its_purge": {"O*": 16, "H*": 2.9}}, {"dose": "H2", "gases_given_off_less_taken_up": {"H2(g)": -0.52, "H2O(g)": 0.11}, "left_after_its_purge": {"O*": 16, "H*": 3.7}}]}, "simulated_window_up_to_400_°C": {"rev-vdW-DF2": "75 to 100 °C", "r²SCAN+rVV10": "125 °C", "optB88-vdW": "75 °C", "RPBE": "none", "agreement": "The functionals disagree on whether there is one.", "rev-vdW-DF2, if every adsorbate crowds every other": "none", "what the precursor's own deposition leaves of each window if its carbon can also become graphite with no barrier": {"rev-vdW-DF2": "75 to 100 °C", "r²SCAN+rVV10": "125 °C", "optB88-vdW": "75 °C"}, "caveat": "Within rev-vdW-DF2's window, a long dose of the precursor by itself favours solid C. It might go on decomposing on that solid, which the model can't show, so a real window may end far lower.", "solids_within_a_cycle": "At 100 °C rev-vdW-DF2 favours solid C after Ru(chd)(CO)3, by 0.05 eV an atom; and RuO2 after O3, by 0.94 eV an atom; and RuO2 after H2, by 0.41 eV an atom. The model keeps such atoms on top, for another dose to remove, so a real film may be less pure, or that solid.", "self-limited growth, without the window's other conditions": {"rev-vdW-DF2": "50 to 100 °C", "r²SCAN+rVV10": "75 to 125 °C", "optB88-vdW": "50 to 75 °C", "RPBE": "none"}}}